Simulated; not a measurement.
{"formula": "Mn2Pd6Pt", "space_group": "C2/m", "property": "plasma frequency and Fermi velocity", "method": {"name": "r²SCAN", "program": "The DFT code and BoltzTraP2 26.3.1", "known_error": "In our tests on 28 metals, its plasma frequencies missed the measured ones by 13% in the median and were mostly too high, most of all in the magnets Fe and FeSn, at 1.7 and 2.6 times the measured."}, "notes": ["BoltzTraP2 interpolated the bands from 1675 irreducible k-points. The sums over the Fermi surface are at 300 K, without spin–orbit coupling. The plasma frequency is Drude's, unscreened. All electrons are taken to have one mean free path λ, which isn't calculated. Correlations that make electrons heavier are left out.", "These are the figures of the magnetic order that is given, and can change much with that order.", "The remaining notes are on the crystal's structure and ground state.", "r²SCAN can give a metal moments that are too large, or that the real one lacks, and can choose the wrong order."], "structure": {"cell": {"a": 11.748, "b": 3.848, "c": 6.246, "beta": 108.34}, "sites": [["Mn", "4i", 0.443, 0, 0.6714], ["Pd", "4i", 0.1074, 0, 0.6633], ["Pd", "4i", 0.2207, 0, 0.3359], ["Pd", "4i", 0.3333, 0, 0.9982], ["Pt", "2a", 0, 0, 0]], "relaxed_in": "r²SCAN", "starting_structure": "a calculated one from the Alexandria database"}, "values": {"plasma_frequency_eV": 3.38, "rms_fermi_velocity_1e5_m_per_s": 2.57, "resistivity_times_mean_free_path_1e-16_ohm_m2": 13.7, "lowest_plasma_frequency_eV": 3.05, "highest_plasma_frequency_eV": 3.58, "resistivity_times_mean_free_path_along_best_axis_1e-16_ohm_m2": 12.3, "resistivity_times_mean_free_path_along_worst_axis_1e-16_ohm_m2": 15.6}, "ground_state": {"method": "r²SCAN", "program": "dft", "energy_above_hull_meV_per_atom": 12, "magnetic_order": "antiferromagnetic"}, "notes_on_the_results": {"notes": ["The plasma frequency is 3.58 eV along b, 3.49 at 5° from a and 3.05 at 5° from the normal to the ab plane, with a root mean square of 3.38. On their own k-mesh, these sums have 0.98 states per eV and atom at the Fermi level.", "The resistivity times λ is 12.3 × 10⁻¹⁶ Ω m² along b, 13.6 at 17° from a and 15.6 at 17° from the normal to the ab plane, with a harmonic mean of 13.7."]}, "run_times": {"this_property": ["r²SCAN single point with band energies, 17 runs (18 atoms, 432 k-points, spin-polarised): from 65 s (bands at 82 k-points) to 1.8 min (bands at 279 k-points) on 16 vCPUs (AMD EPYC), summing to 25 min.", "BoltzTraP2, band interpolation and Boltzmann transport, 4 runs (18 atoms, 22 bands): from 11 s (82 irreducible k-points) to 31 s (1,675 irreducible k-points) on 4 vCPUs (AMD EPYC), summing to 69 s.", "Together these used 6.6 vCPU-hours."]}}